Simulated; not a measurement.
{"step": "SiCH3* → CH3* + Si*", "face": "ZrSi₂(021)", "about": "Part of a network of reactions for the thermal atomic layer deposition of ZrSi2 on itself. The slab was cut from the crystal at rev-vdW-DF2's lattice (a = 3.698, b = 14.789, c = 3.674 Å), and is 8.9 Å thick, with its lowest 56% of atoms held and Si outermost. In rev-vdW-DF2 it had the lowest surface energy, by only 2.8%, of 36 endings of 9 low-index faces that aren't polar, each in its smallest cell, at chemical potentials midway between those of the film's equilibria with its two neighbouring solids. In rev-vdW-DF2's tests of this slab with Cl, CO and an adatom, a finer k-mesh than the energies' moved an energy of adsorption by up to 0.02 eV (1.3%), a wider cell (where the site was the same) by 0.03 eV (2.3%), and more held layers by 0.10 eV (7.1%), where the percentages are of those energies' mean size. By rev-vdW-DF2's static energies this ending would take up more Si even at the film's Si-poor limit, so a lone fragment here binds to a face that would probably be partly covered.", "method": "Plane-wave PAW DFT in our DFT code. rev-vdW-DF2 made the structures and vibrations, from starts that learned potentials proposed, and r²SCAN+rVV10, optB88-vdW and RPBE are single points on those structures. optB88-vdW is close kin to rev-vdW-DF2, so their agreement shows little, and RPBE has no dispersion, so it binds large fragments too weakly. A star marks what is adsorbed. Each fragment is alone in its cell on a clean face, where a film that grows is crowded and rough. Energies are electronic, with no zero-point energy unless they say so. The slab is Zr18Si36, with its lowest 30 atoms held, in a cell of 0.92 nm² by 25 Å, with a dipole correction. Its k-mesh is 2×2 shifted for structures and 3×3 for energies, which are extrapolated from a Gaussian smearing of 0.2 eV. Each energy had a search for lower electronic states. rev-vdW-DF2's also tested for a magnet, and the other methods have spin only where it found one. Wavenumbers are with the slab held still, so by the reduced mass the stretch of a bond to one of its atoms is too low, by up to about half where that atom is much the lighter. Reactants and products are each at their lowest found, and apart, from runs that aren't among those timed here. Atoms count as bonded within 1.22 times the sum of their covalent radii plus 0.1 Å, and hollows of different stacking aren't told apart.", "search": "The learned potential PET-MAD began 18 scans and 40 guesses with the bonds half made, and refined the lowest, which it also tried at 24 other places. Another learned potential climbed from 32 copies of the lowest tops. DFT tried 4 of the lowest paths, and a lower one may exist. Moves between sites and conformers are taken to be faster than the step. One calculator jumped between all these structures, which is the likely cause of any warning on its trajectory's energy.", "known_errors": ["Against 15 barriers of small molecules on Ru, Rh, Ir and NiAl, derived from measurements (three are those of functionals that match molecular beams, one of them RPBE), the mean absolute error was 0.41 eV (46% of the mean size) in rev-vdW-DF2, 0.50 (55%) in r²SCAN+rVV10, 0.35 (39%) in optB88-vdW and 0.16 (18%) in RPBE. On average rev-vdW-DF2 put the 7 from the gas 0.56 eV (77%) too low, the 5 splittings on the surface 0.29 eV (31%) too low and the 3 recombinations 0.28 eV (22%) too high. In rev-vdW-DF2, 29 differences between them of over 0.2 eV (0.87 on average) were 58% off, and 86% had the right sign. So rev-vdW-DF2 missed our pass mark (0.2 eV and 25%, with differences under 50% off and 85% right in sign). RPBE met it. Trends between faces are barely tested. No measured case had a halogen, a precursor or a large ligand, or was on Mo or a silicide.", "A random 162 steps were searched again on PET-MAD alone, about three times as hard and from another seed. In rev-vdW-DF2 its top was over 0.1 eV lower (about 14% of a typical barrier) in 24, and that much higher in 11. Only 10 of the lower ones were converged saddles that lead to the products, and those were at most 0.5 eV lower.", "As a test of the program alone, VASP made r²SCAN+rVV10 single points on the same structures for 1099 steps of smaller fragments without spin. Its barriers differed from our DFT code's by a mean 0.004 eV (0.6% of their mean size), and by at most 0.03."], "outcome": "The top is a saddle that was converged on DFT's forces, with a negative curvature along its mode. DFT relaxations from its two sides gave the structures before and after it. Those could stop at 0.05 eV/Å, so either may be a shelf and no true minimum.", "top_above_the_reactants_eV": {"rev-vdW-DF2": 1.68, "r²SCAN+rVV10": 1.84, "optB88-vdW": 1.65, "RPBE": 1.85, "range": "0.20 eV, 11% of their mean size (0.19 eV without RPBE)"}, "reaction_energy_eV": {"rev-vdW-DF2": -0.2, "r²SCAN+rVV10": -0.25, "optB88-vdW": -0.23, "RPBE": 0.02, "range": "0.27 eV, 154% of their mean size (0.05 eV without RPBE)", "signs": "too near zero to tell"}, "rates": {"about": "By transition-state theory, at kT/h over the highest in free energy of the top and the two sides, with no tunnelling, diffusion or count of equivalent paths. Where two fragments meet, a constant is per site, and is to be multiplied by both coverages. The adsorbate's atoms vibrate harmonically on a rigid slab, with imaginary modes and those under 50 cm⁻¹ raised to that, which understates the entropy of what is loosely bound.", "°C": [200, 300, 400], "forward": {"rev-vdW-DF2_zero_point_change_to_the_top_eV": -0.04, "rev-vdW-DF2_prefactor_over_the_top_at_300_°C_per_s": "1.5e+12", "log10_rate_constant_per_s": {"rev-vdW-DF2": [-5.3, -2.2, -0.1], "r²SCAN+rVV10": [-7.1, -3.7, -1.3], "optB88-vdW": [-5.0, -2.0, 0.1], "RPBE": [-7.2, -3.8, -1.4], "range": [2.2, 1.8, 1.5], "range_without_RPBE": [2.1, 1.7, 1.4]}}, "backward": {"rev-vdW-DF2_zero_point_change_to_the_top_eV": -0.03, "rev-vdW-DF2_prefactor_over_the_top_at_300_°C_per_s": "4.2e+12", "log10_rate_constant_per_s": {"rev-vdW-DF2": [-7.1, -3.6, -1.2], "r²SCAN+rVV10": [-9.4, -5.5, -2.8], "optB88-vdW": [-7.2, -3.7, -1.2], "RPBE": [-6.6, -3.2, -0.9], "range": [2.8, 2.3, 1.9], "range_without_RPBE": [2.3, 1.9, 1.6]}}}, "in_rev-vdW-DF2": {"apart": {"SiCH3*": "Si to 3 Si and 2 Zr", "CH3*": "C to 1 Si and 1 Zr; H to 1 Zr", "Si*": "Si to 2 Si and 2 Zr"}, "along_the_path": {"before": {"eV_against_the_top_on_the_structures_mesh": -1.68, "parting_C1–Si5_Å": 1.89, "bonded": "Si to 2 Si and 2 Zr"}, "top": {"eV_against_the_top_on_the_structures_mesh": 0.0, "parting_C1–Si5_Å": 2.29, "bonded": "C to 1 Si; Si to 2 Si and 1 Zr"}, "after": {"eV_against_the_top_on_the_structures_mesh": -1.32, "parting_C1–Si5_Å": 3.08, "bonded": "C to 1 Si and 1 Zr; H to 1 Zr; Si to 2 Si and 2 Zr"}}, "at_the_top": {"bonds_to_the_slab_Å": {"C1–Si(s)": [2.2], "Si5–Si(s)": [2.38, 2.43], "Si5–Zr(s)": [2.75]}, "own_bonds_Å": {"C1–H2": 1.11, "C1–H3": 1.1, "C1–H4": 1.1, "C1–Si5": 2.29}, "bader_charge_e": -0.33, "bader_charges_e": {"C1": -0.59, "H2": 0.05, "H3": 0.04, "H4": 0.05, "Si5": 0.12}, "work_function_eV": {"clean": 4.95, "with_it": 4.49}, "d_band_centre_of_the_bonded_atoms_when_clean_eV": 1.29, "largest_move_of_a_slab_atom_Å": 0.12, "wavenumbers_cm-1": "241i 115 139 226 256 281 340 632 711 1181 1355 1377 2825 2949 3035", "structure_Å": "C1 0.00 0.00 1.61; H2 -0.12 1.02 1.19; H3 -0.82 -0.19 2.32; H4 0.96 0.04 2.15; Si5 0.57 -2.16 1.14; Si(s) -0.51 -0.64 -0.43; Zr(s) 0.07 -3.33 -1.30; Si(s) 2.65 -2.72 0.10"}}, "run_times": ["a search for a fragment's poses with the learned potential PET-MAD (59 atoms): 134 s on 16 vCPUs (Intel Xeon).", "a search for a step's saddles with the learned potential PET-MAD (59 atoms): 1,195 s on 16 vCPUs (Intel Xeon).", "rev-vdW-DF2 search for a saddle and its ends in our DFT code, with the learned potential PET-MAD choosing the steps, 2 runs (59 atoms): 442 to 574 s each on 16 vCPUs (Intel Xeon).", "rev-vdW-DF2 relaxation of a slab in our DFT code (54 atoms): 18 s on 16 vCPUs (AMD EPYC).", "rev-vdW-DF2 single point on a slab in our DFT code, with a search for lower electronic states, 3 runs (54 to 59 atoms): 11 to 191 s each on 16 vCPUs (AMD EPYC, Intel Xeon).", "r²SCAN+rVV10 single point on a slab in our DFT code, with a search for lower electronic states, 2 runs (54 to 59 atoms): 80 to 105 s each on 16 vCPUs (AMD EPYC, Intel Xeon).", "optB88-vdW single point on a slab in our DFT code, with a search for lower electronic states, 2 runs (54 to 59 atoms): 36 to 50 s each on 16 vCPUs (Intel Xeon).", "RPBE single point on a slab in our DFT code, with a search for lower electronic states, 2 runs (54 to 59 atoms): 16 to 60 s each on 16 vCPUs (AMD EPYC, Intel Xeon).", "searches for saddles and their ends with a learned potential, and not DFT (59 atoms): 28 s on one shared H100.", "rev-vdW-DF2 force constants of an adsorbate by finite differences in our DFT code (59 atoms): 334 s on 16 vCPUs (Intel Xeon)."]}